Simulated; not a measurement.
{"material": "Pnma Ni₂Si(001) on Fm-3m Pd(111)", "family": "joints between two conductors", "design": {"substrate": "Pd", "film": "Ni2Si", "fit": 1}, "method": "One abrupt interface between two stoichiometric slabs in vacuum, at 0 K, with the film strained to the substrate. Indices are on the axes of each space group's standard setting. Each crystal was relaxed beforehand in r²SCAN+rVV10 in VASP. The learned potential PET-MAD ranked its faces and endings, and with D3 chose the arrangement, and but for magnetic metals and some other magnets set the film's thinning and inner displacements and each slab's far face, which DFT holds as they are. r²SCAN+rVV10 in our DFT code (PAW, 480 eV, dipole correction) relaxed up to 6 Å on each side of the interface, and the same atoms of each slab alone, for up to three pairs of endings. The values are those of the pair with the highest work of separation less the cost of its two cuts, which is the potential's less what the bare slabs gain in DFT.", "check_against_measurements": {"summary": "The works were compared with published values for 30 pairs. The 6 pairs of solid elements, whose values rest on estimated surface energies, were 0.27 J/m² off (root mean square), but the 24 of a metal on a carbide, nitride or boride, mostly measured as liquid drops and then raised by 28% (the median by which the solid metals' calculated surface energies exceed their liquids' measured surface tensions), were 1.3 J/m² too high on average, and their differences hardly beat predicting none (1.15 against 1.26 J/m²). The work functions of 41 faces, nearly all of elements, were 0.31 eV off, and 0.11 eV too low on average. Works between other compounds, and the distance, are unchecked. About a fifth of the library was added after this comparison: most of its magnets, ordered alloys and semimetals, every crystal of over 24 atoms, and those with Pr, Nd or a noble gas.", "properties": {"work of separation": {"bar": "missed, with an error in a change of 1.18 J/m², against a bar of 0.45 and 1.44 for predicting no change", "least_change_taken_as_resolved": "1.45 J/m²"}, "contact potential": {"bar": "missed, with an error in a change of 0.41 eV, against a bar of 0.30 and 0.82 for predicting no change", "least_change_taken_as_resolved": "0.45 eV"}}}, "warnings": ["Nothing tests whether the two crystals would react, or whether this interface could be grown. Other faces, endings or oxygen contents can give very different values."], "substrate": {"formula": "Pd", "space_group": "Fm-3m", "lattice_lengths_A": [3.897, 3.897, 3.897], "face": "(111)", "cells_in_the_ending": 1, "outer_planes_before_relaxing": "Pd, Pd at 2.3 Å", "bare_work_function_eV": 5.33}, "film": {"formula": "Ni2Si", "space_group": "Pnma", "lattice_lengths_A": [4.913, 3.698, 6.996], "face": "(001)", "cells_in_the_ending": 1, "outer_planes_before_relaxing": "Si, Ni at 0.4 Å, Ni at 1.2 Å, Si at 1.6 Å", "note": "The lattice lengths are the unstrained crystal's, and the bare levels the strained film's.", "bare_work_function_eV": 5.05}, "fit": "3 cells of Ni₂Si(001) on 8 of Pd(111), with [100] along [1-21], in 52.6 Å² and 120 atoms; the film is strained by −0.6% and −2.8% in the plane and +1.6% along its normal", "values": {"work_of_separation_J_per_m2": 4.44, "shortest_distance_across_A": 2.29, "contact_potential_eV": -0.27}, "standard_errors": {}, "definitions": {"work_of_separation_J_per_m2": "The energy to part the interface into two relaxed slabs, with the film still strained.", "shortest_distance_across_A": "The shortest distance between an atom of the substrate and one of the film.", "contact_potential_eV": "The film's work function less the substrate's, on the bare faces that join."}, "search": ["the learned potential PET-MAD, with D3's dispersion, relaxed 48 placings of 3 pairs of endings, and has a work of separation of 4.79 J/m² for this one", "Ni₂Si ends, before relaxing and in one cell of its face, in Si, Ni at 0.4 Å, Ni at 1.2 Å, Si at 1.6 Å"], "other_endings": ["in the same DFT with Ni₂Si ending in Ni, Si at 0.4 Å, Ni at 1.0 Å, Ni at 1.6 Å, which ranks 0.23 J/m² behind: contact potential −0.76 eV and work of separation 4.11 J/m² (its joined cell's furthest atom, of Pd, moved 0.53 Å)", "in the same DFT with Ni₂Si ending in Ni, Si at 0.6 Å, Ni at 1.0 Å, Ni at 1.9 Å, which ranks 0.53 J/m² behind: contact potential −0.60 eV and work of separation 3.88 J/m² (its joined cell's furthest atom, of Pd, moved 0.57 Å)"], "bonding": "shortest distance across 2.29 Å (Si–Pd, the film's atom first); contacts within 1.17 times their covalent radii and 0.7 Å of both atoms' shortest: Si–Pd 22.8 per nm² at 2.29–2.77 Å, Ni–Pd 24.7 per nm² at 2.53–3.07 Å", "structure": {"cell_A": [[0.0, 4.773, 0.0], [-11.023, 0.0, 0.0], [0.0, 0.0, 40.32]], "symbols": "Pd Pd Pd Pd Pd Pd Pd Pd Pd Pd Pd Pd Pd Pd Pd Pd Pd Pd Pd Pd Pd Pd Pd Pd Pd Pd Pd Pd Pd Pd Pd Pd Pd Pd Pd Pd Pd Pd Pd Pd Pd Pd Pd Pd Pd Pd Pd Pd Ni Ni Si Ni Ni Si Ni Ni Si Ni Ni Si Ni Ni Si Ni Ni Si Ni Ni Si Ni Ni Si Ni Ni Si Ni Ni Si Ni Ni Si Ni Ni Si Ni Ni Si Ni Ni Si Ni Ni Si Ni Ni Si Ni Ni Si Ni Ni Si Ni Ni Si Ni Ni Si Ni Ni Si Ni Ni Si Ni Ni Si Ni Ni Si", "substrate_atoms": 48, "positions_from_the_learned_potential_A": [[-6.89, 0.8, 7.1], [-8.27, 1.59, 9.35], [-9.65, 2.39, 11.58], [-6.89, 0.8, 13.81], [-8.24, 1.6, 16.04], [-8.2, 4.77, 18.22], [-8.26, 3.18, 7.1], [-9.64, 3.97, 9.35], [-11.02, 4.77, 11.58], [-8.27, 3.18, 13.8], [-9.67, 3.97, 16.06], [-9.65, 2.32, 18.24], [-4.13, 0.8, 7.1], [-5.51, 1.59, 9.35], [-6.89, 2.39, 11.58], [-4.13, 0.79, 13.8], [-5.53, 1.6, 16.04], [-5.58, 4.77, 18.21], [-5.51, 3.18, 7.1], [-6.89, 3.97, 9.35], [-8.27, 4.77, 11.58], [-5.5, 3.18, 13.8], [-6.89, 3.94, 16.03], [-6.9, 2.38, 19.03], [-1.38, 0.8, 7.1], [-2.75, 1.59, 9.35], [-4.13, 2.39, 11.58], [-1.38, 0.78, 13.81], [-2.76, 1.55, 16.04], [-2.83, 4.71, 18.57], [-2.75, 3.18, 7.1], [-4.13, 3.97, 9.35], [-5.51, 4.77, 11.58], [-2.75, 3.18, 13.82], [-4.11, 3.97, 16.06], [-4.13, 2.32, 18.25], [-9.64, 0.8, 7.1], [-11.02, 1.59, 9.35], [-1.38, 2.39, 11.58], [-9.64, 0.79, 13.81], [-11.01, 1.55, 16.03], [-10.95, 4.71, 18.58], [-11.02, 3.18, 7.1], [-1.38, 3.97, 9.35], [-2.76, 4.77, 11.58], [-0.01, 3.18, 13.82], [-1.38, 3.99, 16.13], [-1.38, 2.29, 18.21], [-3.22, 2.57, 33.22], [-3.23, 0.15, 32.78], [-1.39, 1.38, 32.42], [-1.39, 3.6, 31.86], [-3.23, 1.96, 30.94], [-3.22, 4.21, 30.61], [-1.39, 0.62, 29.93], [-1.39, 3.01, 29.37], [-3.23, 1.82, 28.68], [-3.23, 4.32, 28.29], [-1.39, 1.15, 27.47], [-1.39, 3.68, 27.06], [-3.23, 2.49, 26.41], [-3.23, 0.1, 25.82], [-1.39, 1.28, 25.17], [-1.39, 3.54, 24.77], [-3.23, 1.93, 23.95], [-3.24, 4.19, 23.56], [-1.39, 0.61, 22.89], [-1.39, 3.0, 22.34], [-3.22, 1.87, 21.63], [-3.21, 4.36, 21.27], [-1.39, 1.21, 20.47], [-1.39, 3.59, 20.1], [-6.9, 2.57, 33.22], [-6.9, 0.15, 32.78], [-5.06, 1.38, 32.42], [-5.06, 3.6, 31.86], [-6.9, 1.96, 30.94], [-6.9, 4.21, 30.61], [-5.06, 0.62, 29.93], [-5.06, 3.01, 29.37], [-6.9, 1.82, 28.68], [-6.9, 4.32, 28.29], [-5.06, 1.15, 27.47], [-5.06, 3.68, 27.06], [-6.9, 2.49, 26.41], [-6.9, 0.1, 25.82], [-5.07, 1.28, 25.15], [-5.08, 3.54, 24.75], [-6.9, 1.93, 23.9], [-6.9, 4.19, 23.47], [-5.07, 0.6, 22.84], [-5.09, 2.99, 22.29], [-6.9, 1.78, 21.53], [-6.9, 4.29, 21.07], [-4.98, 1.16, 20.41], [-4.91, 3.55, 20.05], [-10.57, 2.57, 33.22], [-10.58, 0.15, 32.78], [-8.74, 1.38, 32.42], [-8.74, 3.6, 31.86], [-10.57, 1.96, 30.94], [-10.57, 4.21, 30.61], [-8.74, 0.62, 29.93], [-8.74, 3.01, 29.37], [-10.57, 1.82, 28.68], [-10.57, 4.32, 28.29], [-8.74, 1.15, 27.47], [-8.74, 3.68, 27.06], [-10.57, 2.49, 26.41], [-10.57, 0.1, 25.82], [-8.73, 1.28, 25.15], [-8.72, 3.54, 24.75], [-10.57, 1.93, 23.94], [-10.56, 4.19, 23.56], [-8.73, 0.6, 22.84], [-8.71, 2.99, 22.29], [-10.59, 1.87, 21.62], [-10.6, 4.37, 21.28], [-8.82, 1.16, 20.41], [-8.89, 3.55, 20.05]], "relaxed_positions_A": [[-6.89, 0.8, 7.1], [-8.27, 1.59, 9.35], [-9.65, 2.39, 11.58], [-6.89, 0.81, 13.81], [-8.24, 1.61, 16.05], [-8.19, 4.77, 18.22], [-8.26, 3.18, 7.1], [-9.64, 3.97, 9.35], [-11.02, 4.77, 11.58], [-8.28, 3.19, 13.8], [-9.67, 3.99, 16.07], [-9.65, 2.31, 18.25], [-4.13, 0.8, 7.1], [-5.51, 1.59, 9.35], [-6.89, 2.39, 11.58], [-4.14, 0.8, 13.81], [-5.54, 1.61, 16.05], [-5.59, 4.77, 18.22], [-5.51, 3.18, 7.1], [-6.89, 3.97, 9.35], [-8.27, 4.77, 11.58], [-5.5, 3.19, 13.8], [-6.89, 3.95, 16.02], [-6.89, 2.38, 19.06], [-1.38, 0.8, 7.1], [-2.75, 1.59, 9.35], [-4.13, 2.39, 11.58], [-1.38, 0.78, 13.81], [-2.76, 1.58, 16.04], [-2.84, 4.7, 18.6], [-2.75, 3.18, 7.1], [-4.13, 3.97, 9.35], [-5.51, 4.77, 11.58], [-2.75, 3.19, 13.83], [-4.11, 3.99, 16.07], [-4.14, 2.31, 18.25], [-9.64, 0.8, 7.1], [-11.02, 1.59, 9.35], [-1.38, 2.39, 11.58], [-9.64, 0.8, 13.81], [-11.02, 1.58, 16.03], [-10.95, 4.7, 18.61], [-11.02, 3.18, 7.1], [-1.38, 3.97, 9.35], [-2.76, 4.77, 11.58], [-0.01, 3.19, 13.83], [-1.38, 4.01, 16.15], [-1.38, 2.28, 18.23], [-3.22, 2.6, 33.28], [-3.22, 0.17, 32.84], [-1.39, 1.4, 32.49], [-1.39, 3.62, 31.92], [-3.22, 1.99, 31.0], [-3.22, 4.24, 30.67], [-1.39, 0.65, 29.99], [-1.39, 3.04, 29.44], [-3.22, 1.85, 28.74], [-3.22, 4.35, 28.35], [-1.39, 1.18, 27.54], [-1.39, 3.7, 27.13], [-3.22, 2.51, 26.47], [-3.22, 0.13, 25.88], [-1.39, 1.33, 25.23], [-1.39, 3.57, 24.82], [-3.23, 1.93, 24.0], [-3.23, 4.17, 23.59], [-1.39, 0.61, 22.97], [-1.39, 3.0, 22.36], [-3.22, 1.83, 21.69], [-3.2, 4.35, 21.3], [-1.39, 1.2, 20.52], [-1.39, 3.58, 20.11], [-6.9, 2.6, 33.28], [-6.9, 0.17, 32.84], [-5.06, 1.4, 32.49], [-5.06, 3.62, 31.92], [-6.9, 1.99, 31.0], [-6.9, 4.24, 30.67], [-5.06, 0.65, 29.99], [-5.06, 3.04, 29.44], [-6.9, 1.85, 28.74], [-6.9, 4.35, 28.35], [-5.06, 1.18, 27.54], [-5.06, 3.7, 27.13], [-6.9, 2.51, 26.47], [-6.9, 0.13, 25.88], [-5.07, 1.33, 25.22], [-5.08, 3.58, 24.79], [-6.9, 1.93, 23.94], [-6.9, 4.17, 23.47], [-5.06, 0.61, 22.91], [-5.09, 2.99, 22.3], [-6.9, 1.76, 21.56], [-6.9, 4.29, 21.08], [-4.98, 1.16, 20.45], [-4.9, 3.56, 20.04], [-10.57, 2.6, 33.28], [-10.57, 0.17, 32.84], [-8.74, 1.4, 32.49], [-8.74, 3.62, 31.92], [-10.57, 1.99, 31.0], [-10.57, 4.24, 30.67], [-8.73, 0.65, 29.99], [-8.74, 3.04, 29.44], [-10.57, 1.85, 28.74], [-10.57, 4.35, 28.35], [-8.74, 1.18, 27.54], [-8.74, 3.7, 27.13], [-10.57, 2.51, 26.47], [-10.57, 0.13, 25.88], [-8.72, 1.33, 25.22], [-8.71, 3.58, 24.79], [-10.56, 1.93, 24.0], [-10.56, 4.17, 23.59], [-8.73, 0.61, 22.91], [-8.71, 2.99, 22.3], [-10.58, 1.83, 21.69], [-10.6, 4.35, 21.3], [-8.82, 1.16, 20.45], [-8.89, 3.56, 20.04]], "largest_force_eV_per_A": 0.013}, "run_times": ["structure search with the learned potential PET-MAD and D3 (120 atoms): 226 s on 16 vCPUs (AMD EPYC).", "r²SCAN+rVV10 relaxation of a slab in our DFT code, 7 runs (48 to 120 atoms): 45 to 800 s each on 16 vCPUs (AMD EPYC, Intel Xeon).", "r²SCAN+rVV10 single point of a slab in our DFT code, 7 runs (48 to 120 atoms): 143 to 819 s each on 16 vCPUs (AMD EPYC, Intel Xeon)."]}